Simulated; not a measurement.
{"series": "A molecule breaks one of a surface atom's bonds (the etchant: HF; the proton's relay: none; the surface: α-quartz SiO₂(0001) with 9.7 geminal silanols per nm²; the site: 1; the atom's end groups at first: F₂; the kind of bond: one to the solid; the earlier steps' gas: HF)", "what_changes": "the number of earlier steps on that atom", "about": "These values are gathered from the members' own records, and the series may have further members that aren't given here. A pair of members is compared in the methods that have both. The methods disagree on it if two put it in opposite orders, each by more than any stated margin, and it's otherwise too close to tell if one is within that margin. Signs are counted likewise. A percentage is null where the mean size is within the margin. Agreement between methods doesn't show that they're right.", "quantities": [{"quantity": "the barrier from the lowest earlier minimum on the surface to the saddle, in eV", "methods_and_checks": ["Plane-wave PAW DFT on slabs in the DFT code, with no zero-point terms. A learned potential proposed the structures, r²SCAN+rVV10 converged them, and any other method is a single point on those. Where 17 saddles from the same search were set against experiments, mostly for small molecules on silicon and metals, r²SCAN+rVV10's energy from the gas was off by 0.38 eV on average (70% of their mean size), and too low in 16. Against seven measured activation energies of eliminations from silanes, halodisilanes and germanes in the gas, r²SCAN+rVV10 with zero-point terms was off by 0.18 eV on average (8%), and missed our mark on the changes between like reactions (0.28 eV off, or about 100% of their mean size). On those molecules ωB97M-V (7%) and CCSD(T) (5%) met our marks. The highest step of one atom's removal didn't predict the measured activation energies of eight whole etches of Si and SiO₂, and missed our mark. Three of those, all by halogens or their atoms, had a stage for which no path to a stable product was found, and the other five were off by 0.8 eV on average (about 80%). RPBE has no dispersion term, so can put a state that dispersion binds, as it does a large adsorbed molecule, far too high. The methods' agreement is therefore also counted without it. A value “on a cluster” is a hybrid's on the slab, corrected to the named method on a cluster that is cut from it, and so isn't independent of that hybrid's."], "members": [{"member": "0, (*O)₂SiF₂, bond to *O (a back bond)", "note": "Its own record lists a doubt.", "r²SCAN+rVV10": 1.48, "CCSD(T) on a cluster": 1.69, "HSE06-D3(BJ)": 1.58, "rev-vdW-DF2": 1.45, "RPBE": 1.62, "ωB97M-V": 1.58}, {"member": "1, (*O)SiF₃, bond to *O (a back bond)", "note": "Its own record lists a doubt. It counts from an adsorbed form off the path, and 1.08 eV of it in r²SCAN+rVV10 is only the rise from there to the path's start.", "r²SCAN+rVV10": 1.55, "CCSD(T) on a cluster": 1.83, "HSE06-D3(BJ)": 1.63, "rev-vdW-DF2": 1.59, "RPBE": 1.93, "ωB97M-V": 1.68}], "agreement": {"margin": 0.03, "all methods but CCSD(T) on a cluster and RPBE": {"on_each_member's_sign": {"agree": 2, "disagree": 0}, "on_each_pair's_order": {"agree": 1, "disagree": 0}}, "all methods": {"on_each_member's_sign": {"agree": 2, "disagree": 0}, "on_each_pair's_order": {"agree": 1, "disagree": 0}}, "HSE06-D3(BJ) against r²SCAN+rVV10": {"on_each_member's_sign": {"agree": 2, "disagree": 0}, "on_each_pair's_order": {"agree": 1, "disagree": 0}, "mean_difference": 0.09, "mean_absolute_difference_as_percent_of_the_mean_size": 5.9, "mean_absolute_difference_in_changes_between_members_as_percent_of_their_mean_size": 28.6}, "rev-vdW-DF2 against r²SCAN+rVV10": {"on_each_member's_sign": {"agree": 2, "disagree": 0}, "on_each_pair's_order": {"agree": 1, "disagree": 0}, "mean_difference": 0.005, "mean_absolute_difference_as_percent_of_the_mean_size": 2.3, "mean_absolute_difference_in_changes_between_members_as_percent_of_their_mean_size": 100.0}, "ωB97M-V against r²SCAN+rVV10": {"on_each_member's_sign": {"agree": 2, "disagree": 0}, "on_each_pair's_order": {"agree": 1, "disagree": 0}, "mean_difference": 0.115, "mean_absolute_difference_as_percent_of_the_mean_size": 7.6, "mean_absolute_difference_in_changes_between_members_as_percent_of_their_mean_size": 42.9}, "CCSD(T) on a cluster against r²SCAN+rVV10": {"on_each_member's_sign": {"agree": 2, "disagree": 0}, "on_each_pair's_order": {"agree": 1, "disagree": 0}, "mean_difference": 0.245, "mean_absolute_difference_as_percent_of_the_mean_size": 16.2, "mean_absolute_difference_in_changes_between_members_as_percent_of_their_mean_size": 100.0}, "RPBE against r²SCAN+rVV10": {"on_each_member's_sign": {"agree": 2, "disagree": 0}, "on_each_pair's_order": {"agree": 1, "disagree": 0}, "mean_difference": 0.26, "mean_absolute_difference_as_percent_of_the_mean_size": 17.2, "mean_absolute_difference_in_changes_between_members_as_percent_of_their_mean_size": 342.9}}}, {"quantity": "the largest rise on the whole way from the reactants to the products, any desorption included, in eV", "methods_and_checks": ["Plane-wave PAW DFT on slabs in the DFT code, with no zero-point terms. A learned potential proposed the structures, r²SCAN+rVV10 converged them, and any other method is a single point on those. Where 17 saddles from the same search were set against experiments, mostly for small molecules on silicon and metals, r²SCAN+rVV10's energy from the gas was off by 0.38 eV on average (70% of their mean size), and too low in 16. Against seven measured activation energies of eliminations from silanes, halodisilanes and germanes in the gas, r²SCAN+rVV10 with zero-point terms was off by 0.18 eV on average (8%), and missed our mark on the changes between like reactions (0.28 eV off, or about 100% of their mean size). On those molecules ωB97M-V (7%) and CCSD(T) (5%) met our marks. The highest step of one atom's removal didn't predict the measured activation energies of eight whole etches of Si and SiO₂, and missed our mark. Three of those, all by halogens or their atoms, had a stage for which no path to a stable product was found, and the other five were off by 0.8 eV on average (about 80%). RPBE has no dispersion term, so can put a state that dispersion binds, as it does a large adsorbed molecule, far too high. The methods' agreement is therefore also counted without it. A value “on a cluster” is a hybrid's on the slab, corrected to the named method on a cluster that is cut from it, and so isn't independent of that hybrid's."], "members": [{"member": "0, (*O)₂SiF₂, bond to *O (a back bond)", "note": "Its own record lists a doubt.", "r²SCAN+rVV10": 1.48, "CCSD(T) on a cluster": 1.69, "HSE06-D3(BJ)": 1.58, "rev-vdW-DF2": 1.45, "RPBE": 1.62, "ωB97M-V": 1.58}, {"member": "1, (*O)SiF₃, bond to *O (a back bond)", "note": "Its own record lists a doubt. It counts from an adsorbed form off the path, and 1.08 eV of it in r²SCAN+rVV10 is only the rise from there to the path's start.", "r²SCAN+rVV10": 1.55, "CCSD(T) on a cluster": 1.83, "HSE06-D3(BJ)": 1.63, "rev-vdW-DF2": 1.59, "RPBE": 1.93, "ωB97M-V": 1.68}], "agreement": {"margin": 0.03, "all methods but CCSD(T) on a cluster and RPBE": {"on_each_member's_sign": {"agree": 2, "disagree": 0}, "on_each_pair's_order": {"agree": 1, "disagree": 0}}, "all methods": {"on_each_member's_sign": {"agree": 2, "disagree": 0}, "on_each_pair's_order": {"agree": 1, "disagree": 0}}, "HSE06-D3(BJ) against r²SCAN+rVV10": {"on_each_member's_sign": {"agree": 2, "disagree": 0}, "on_each_pair's_order": {"agree": 1, "disagree": 0}, "mean_difference": 0.09, "mean_absolute_difference_as_percent_of_the_mean_size": 5.9, "mean_absolute_difference_in_changes_between_members_as_percent_of_their_mean_size": 28.6}, "rev-vdW-DF2 against r²SCAN+rVV10": {"on_each_member's_sign": {"agree": 2, "disagree": 0}, "on_each_pair's_order": {"agree": 1, "disagree": 0}, "mean_difference": 0.005, "mean_absolute_difference_as_percent_of_the_mean_size": 2.3, "mean_absolute_difference_in_changes_between_members_as_percent_of_their_mean_size": 100.0}, "ωB97M-V against r²SCAN+rVV10": {"on_each_member's_sign": {"agree": 2, "disagree": 0}, "on_each_pair's_order": {"agree": 1, "disagree": 0}, "mean_difference": 0.115, "mean_absolute_difference_as_percent_of_the_mean_size": 7.6, "mean_absolute_difference_in_changes_between_members_as_percent_of_their_mean_size": 42.9}, "CCSD(T) on a cluster against r²SCAN+rVV10": {"on_each_member's_sign": {"agree": 2, "disagree": 0}, "on_each_pair's_order": {"agree": 1, "disagree": 0}, "mean_difference": 0.245, "mean_absolute_difference_as_percent_of_the_mean_size": 16.2, "mean_absolute_difference_in_changes_between_members_as_percent_of_their_mean_size": 100.0}, "RPBE against r²SCAN+rVV10": {"on_each_member's_sign": {"agree": 2, "disagree": 0}, "on_each_pair's_order": {"agree": 1, "disagree": 0}, "mean_difference": 0.26, "mean_absolute_difference_as_percent_of_the_mean_size": 17.2, "mean_absolute_difference_in_changes_between_members_as_percent_of_their_mean_size": 342.9}}}, {"quantity": "the saddle's energy from the gas, in eV", "methods_and_checks": ["Plane-wave PAW DFT on slabs in the DFT code, with no zero-point terms. A learned potential proposed the structures, r²SCAN+rVV10 converged them, and any other method is a single point on those. Where 17 saddles from the same search were set against experiments, mostly for small molecules on silicon and metals, r²SCAN+rVV10's energy from the gas was off by 0.38 eV on average (70% of their mean size), and too low in 16. Against seven measured activation energies of eliminations from silanes, halodisilanes and germanes in the gas, r²SCAN+rVV10 with zero-point terms was off by 0.18 eV on average (8%), and missed our mark on the changes between like reactions (0.28 eV off, or about 100% of their mean size). On those molecules ωB97M-V (7%) and CCSD(T) (5%) met our marks. The highest step of one atom's removal didn't predict the measured activation energies of eight whole etches of Si and SiO₂, and missed our mark. Three of those, all by halogens or their atoms, had a stage for which no path to a stable product was found, and the other five were off by 0.8 eV on average (about 80%). RPBE has no dispersion term, so can put a state that dispersion binds, as it does a large adsorbed molecule, far too high. The methods' agreement is therefore also counted without it. A value “on a cluster” is a hybrid's on the slab, corrected to the named method on a cluster that is cut from it, and so isn't independent of that hybrid's."], "members": [{"member": "0, (*O)₂SiF₂, bond to *O (a back bond)", "note": "Its own record lists a doubt.", "r²SCAN+rVV10": 0.78, "CCSD(T) on a cluster": 1.06, "HSE06-D3(BJ)": 0.95, "rev-vdW-DF2": 0.84, "RPBE": 1.26, "ωB97M-V": 0.94}, {"member": "1, (*O)SiF₃, bond to *O (a back bond)", "note": "Its own record lists a doubt.", "r²SCAN+rVV10": 0.87, "CCSD(T) on a cluster": 1.2, "HSE06-D3(BJ)": 1.04, "rev-vdW-DF2": 1.0, "RPBE": 1.56, "ωB97M-V": 1.06}], "agreement": {"margin": 0.03, "all methods but CCSD(T) on a cluster and RPBE": {"on_each_member's_sign": {"agree": 2, "disagree": 0}, "on_each_pair's_order": {"agree": 1, "disagree": 0}}, "all methods": {"on_each_member's_sign": {"agree": 2, "disagree": 0}, "on_each_pair's_order": {"agree": 1, "disagree": 0}}, "HSE06-D3(BJ) against r²SCAN+rVV10": {"on_each_member's_sign": {"agree": 2, "disagree": 0}, "on_each_pair's_order": {"agree": 1, "disagree": 0}, "mean_difference": 0.17, "mean_absolute_difference_as_percent_of_the_mean_size": 20.6, "mean_absolute_difference_in_changes_between_members_as_percent_of_their_mean_size": 0.0}, "rev-vdW-DF2 against r²SCAN+rVV10": {"on_each_member's_sign": {"agree": 2, "disagree": 0}, "on_each_pair's_order": {"agree": 1, "disagree": 0}, "mean_difference": 0.095, "mean_absolute_difference_as_percent_of_the_mean_size": 11.5, "mean_absolute_difference_in_changes_between_members_as_percent_of_their_mean_size": 77.8}, "ωB97M-V against r²SCAN+rVV10": {"on_each_member's_sign": {"agree": 2, "disagree": 0}, "on_each_pair's_order": {"agree": 1, "disagree": 0}, "mean_difference": 0.175, "mean_absolute_difference_as_percent_of_the_mean_size": 21.2, "mean_absolute_difference_in_changes_between_members_as_percent_of_their_mean_size": 33.3}, "CCSD(T) on a cluster against r²SCAN+rVV10": {"on_each_member's_sign": {"agree": 2, "disagree": 0}, "on_each_pair's_order": {"agree": 1, "disagree": 0}, "mean_difference": 0.305, "mean_absolute_difference_as_percent_of_the_mean_size": 37.0, "mean_absolute_difference_in_changes_between_members_as_percent_of_their_mean_size": 55.6}, "RPBE against r²SCAN+rVV10": {"on_each_member's_sign": {"agree": 2, "disagree": 0}, "on_each_pair's_order": {"agree": 1, "disagree": 0}, "mean_difference": 0.585, "mean_absolute_difference_as_percent_of_the_mean_size": 70.9, "mean_absolute_difference_in_changes_between_members_as_percent_of_their_mean_size": 233.3}}}, {"quantity": "the adsorption energy, in eV", "methods_and_checks": ["Plane-wave PAW DFT on slabs in the DFT code, with no zero-point terms. A learned potential proposed the structures, r²SCAN+rVV10 converged them, and any other method is a single point on those. Where 17 saddles from the same search were set against experiments, mostly for small molecules on silicon and metals, r²SCAN+rVV10's energy from the gas was off by 0.38 eV on average (70% of their mean size), and too low in 16. Against seven measured activation energies of eliminations from silanes, halodisilanes and germanes in the gas, r²SCAN+rVV10 with zero-point terms was off by 0.18 eV on average (8%), and missed our mark on the changes between like reactions (0.28 eV off, or about 100% of their mean size). On those molecules ωB97M-V (7%) and CCSD(T) (5%) met our marks. The highest step of one atom's removal didn't predict the measured activation energies of eight whole etches of Si and SiO₂, and missed our mark. Three of those, all by halogens or their atoms, had a stage for which no path to a stable product was found, and the other five were off by 0.8 eV on average (about 80%). RPBE has no dispersion term, so can put a state that dispersion binds, as it does a large adsorbed molecule, far too high. The methods' agreement is therefore also counted without it. A value “on a cluster” is a hybrid's on the slab, corrected to the named method on a cluster that is cut from it, and so isn't independent of that hybrid's."], "members": [{"member": "0, (*O)₂SiF₂, bond to *O (a back bond)", "note": "Its own record lists a doubt.", "r²SCAN+rVV10": -0.7, "CCSD(T) on a cluster": -0.63, "HSE06-D3(BJ)": -0.62, "rev-vdW-DF2": -0.62, "RPBE": -0.36, "ωB97M-V": -0.64}, {"member": "1, (*O)SiF₃, bond to *O (a back bond)", "note": "Its own record lists a doubt.", "r²SCAN+rVV10": -0.68, "CCSD(T) on a cluster": -0.63, "HSE06-D3(BJ)": -0.59, "rev-vdW-DF2": -0.59, "RPBE": -0.37, "ωB97M-V": -0.62}], "agreement": {"margin": 0.03, "all methods but CCSD(T) on a cluster and RPBE": {"on_each_member's_sign": {"agree": 2, "disagree": 0}, "on_each_pair's_order": {"agree": 0, "disagree": 0, "too_close_to_tell": 1}}, "all methods": {"on_each_member's_sign": {"agree": 2, "disagree": 0}, "on_each_pair's_order": {"agree": 0, "disagree": 0, "too_close_to_tell": 1}}, "HSE06-D3(BJ) against r²SCAN+rVV10": {"on_each_member's_sign": {"agree": 2, "disagree": 0}, "on_each_pair's_order": {"agree": 0, "disagree": 0, "too_close_to_tell": 1}, "mean_difference": 0.085, "mean_absolute_difference_as_percent_of_the_mean_size": 12.3, "mean_absolute_difference_in_changes_between_members_as_percent_of_their_mean_size": null}, "rev-vdW-DF2 against r²SCAN+rVV10": {"on_each_member's_sign": {"agree": 2, "disagree": 0}, "on_each_pair's_order": {"agree": 0, "disagree": 0, "too_close_to_tell": 1}, "mean_difference": 0.085, "mean_absolute_difference_as_percent_of_the_mean_size": 12.3, "mean_absolute_difference_in_changes_between_members_as_percent_of_their_mean_size": null}, "ωB97M-V against r²SCAN+rVV10": {"on_each_member's_sign": {"agree": 2, "disagree": 0}, "on_each_pair's_order": {"agree": 0, "disagree": 0, "too_close_to_tell": 1}, "mean_difference": 0.06, "mean_absolute_difference_as_percent_of_the_mean_size": 8.7, "mean_absolute_difference_in_changes_between_members_as_percent_of_their_mean_size": null}, "CCSD(T) on a cluster against r²SCAN+rVV10": {"on_each_member's_sign": {"agree": 2, "disagree": 0}, "on_each_pair's_order": {"agree": 0, "disagree": 0, "too_close_to_tell": 1}, "mean_difference": 0.06, "mean_absolute_difference_as_percent_of_the_mean_size": 8.7, "mean_absolute_difference_in_changes_between_members_as_percent_of_their_mean_size": null}, "RPBE against r²SCAN+rVV10": {"on_each_member's_sign": {"agree": 2, "disagree": 0}, "on_each_pair's_order": {"agree": 0, "disagree": 0, "too_close_to_tell": 1}, "mean_difference": 0.325, "mean_absolute_difference_as_percent_of_the_mean_size": 47.1, "mean_absolute_difference_in_changes_between_members_as_percent_of_their_mean_size": null}}}, {"quantity": "the reaction energy, in eV", "methods_and_checks": ["Plane-wave PAW DFT on slabs in the DFT code, with no zero-point terms. A learned potential proposed the structures, r²SCAN+rVV10 converged them, and any other method is a single point on those. Where 17 saddles from the same search were set against experiments, mostly for small molecules on silicon and metals, r²SCAN+rVV10's energy from the gas was off by 0.38 eV on average (70% of their mean size), and too low in 16. Against seven measured activation energies of eliminations from silanes, halodisilanes and germanes in the gas, r²SCAN+rVV10 with zero-point terms was off by 0.18 eV on average (8%), and missed our mark on the changes between like reactions (0.28 eV off, or about 100% of their mean size). On those molecules ωB97M-V (7%) and CCSD(T) (5%) met our marks. The highest step of one atom's removal didn't predict the measured activation energies of eight whole etches of Si and SiO₂, and missed our mark. Three of those, all by halogens or their atoms, had a stage for which no path to a stable product was found, and the other five were off by 0.8 eV on average (about 80%). RPBE has no dispersion term, so can put a state that dispersion binds, as it does a large adsorbed molecule, far too high. The methods' agreement is therefore also counted without it. A value “on a cluster” is a hybrid's on the slab, corrected to the named method on a cluster that is cut from it, and so isn't independent of that hybrid's."], "members": [{"member": "0, (*O)₂SiF₂, bond to *O (a back bond)", "note": "Its own record lists a doubt. It's to the lowest product found, which is at another bond or site than the path. The path's own is -0.19 eV in r²SCAN+rVV10.", "r²SCAN+rVV10": -0.45, "CCSD(T) on a cluster": -0.3, "HSE06-D3(BJ)": -0.27, "rev-vdW-DF2": -0.29, "RPBE": 0.11, "ωB97M-V": -0.37}, {"member": "1, (*O)SiF₃, bond to *O (a back bond)", "note": "Its own record lists a doubt.", "r²SCAN+rVV10": -0.22, "CCSD(T) on a cluster": -0.23, "HSE06-D3(BJ)": -0.24, "rev-vdW-DF2": -0.38, "RPBE": -1.08, "ωB97M-V": -0.17}], "agreement": {"margin": 0.03, "all methods but CCSD(T) on a cluster and RPBE": {"on_each_member's_sign": {"agree": 2, "disagree": 0}, "on_each_pair's_order": {"agree": 0, "disagree": 1}}, "all methods": {"on_each_member's_sign": {"agree": 1, "disagree": 1}, "on_each_pair's_order": {"agree": 0, "disagree": 1}}, "HSE06-D3(BJ) against r²SCAN+rVV10": {"on_each_member's_sign": {"agree": 2, "disagree": 0}, "on_each_pair's_order": {"agree": 0, "disagree": 0, "too_close_to_tell": 1}, "mean_difference": 0.08, "mean_absolute_difference_as_percent_of_the_mean_size": 29.9, "mean_absolute_difference_in_changes_between_members_as_percent_of_their_mean_size": 87.0}, "rev-vdW-DF2 against r²SCAN+rVV10": {"on_each_member's_sign": {"agree": 2, "disagree": 0}, "on_each_pair's_order": {"agree": 0, "disagree": 1}, "mean_difference": 0.0, "mean_absolute_difference_as_percent_of_the_mean_size": 47.8, "mean_absolute_difference_in_changes_between_members_as_percent_of_their_mean_size": 139.1}, "ωB97M-V against r²SCAN+rVV10": {"on_each_member's_sign": {"agree": 2, "disagree": 0}, "on_each_pair's_order": {"agree": 1, "disagree": 0}, "mean_difference": 0.065, "mean_absolute_difference_as_percent_of_the_mean_size": 19.4, "mean_absolute_difference_in_changes_between_members_as_percent_of_their_mean_size": 13.0}, "CCSD(T) on a cluster against r²SCAN+rVV10": {"on_each_member's_sign": {"agree": 2, "disagree": 0}, "on_each_pair's_order": {"agree": 1, "disagree": 0}, "mean_difference": 0.07, "mean_absolute_difference_as_percent_of_the_mean_size": 23.9, "mean_absolute_difference_in_changes_between_members_as_percent_of_their_mean_size": 69.6}, "RPBE against r²SCAN+rVV10": {"on_each_member's_sign": {"agree": 1, "disagree": 1}, "on_each_pair's_order": {"agree": 0, "disagree": 1}, "mean_difference": -0.15, "mean_absolute_difference_as_percent_of_the_mean_size": 211.9, "mean_absolute_difference_in_changes_between_members_as_percent_of_their_mean_size": 617.4}}}]}